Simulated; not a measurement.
{"formula": "HfSe2", "space_group": "P-3m1", "property": "point defect", "of": {"defect": "interstitial Li"}, "method": {"name": "r²SCAN+rVV10 supercell at one k-point, searched from several starting structures in PBEsol, corrected for its size, and set against HSE06's band edges, with the energies of the states that are stable or nearly so from a larger supercell of 108 atoms", "program": "VASP 6.6.1, with our DFT code for the band edges and the permittivity, and pydefect 0.10.1 for the correction", "known_error": "This sort of defect wasn't checked systematically, but donors' levels deeper than 0.1 eV were 0.4 eV from measured ones on average, and anion vacancies' 0.6 eV; formation energies were 0.5 eV off for Schottky and Frenkel pairs, nearly all in halides, and a like calculation of neutral oxygen vacancies was 0.8 eV off; those tests had no larger supercell."}, "notes": ["Charges from +1 to −1 were calculated, in a supercell of 54 atoms whose images lie 11.3 Å apart. There, at one mean-value k-point, away from Γ, VASP relaxed seven defect structures with PBEsol, and then, with r²SCAN+rVV10, the best at each charge that the defect held. A relaxation stops, often at its first step in the second functional, once it is predicted to gain under 4 meV more in the first or 8 meV in the second, and that gain is counted. One that runs out of steps may have up to 50 meV left. The size correction (after Kumagai and Oba) uses a static permittivity of 6 to 44 by axis.", "Only the nearest neighbours are listed, so longer bonds may be left out.", "The remaining notes are on the crystal's structure and ground state.", "With spin–orbit coupling a gap in r²SCAN+rVV10 is usually too narrow, so it needn't be nearer the real one than the gap without."], "caution": "The crystal's structure or ground state is in some doubt; see the notes after the results.", "values": {"host_band_gap_eV": 1.16, "stable_charges": [1, 0], "transition_levels": [{"charges": "+1/0", "above_valence_band_eV": 1.14, "below_conduction_band_eV": 0.01, "kind": "shallow donor"}], "formation_energy_with_fermi_level_at_valence_band_top_eV": {"+1": -1.04, "0": 0.1}, "formation_energy_with_fermi_level_in_mid_gap_eV": -0.46, "growth_for_these_energies": {"favours_the_defect": "most", "chemical_potentials_from_elements_at_0_K_eV": {"Li": -1.51}, "in_equilibrium_with": ["solid LiHf₄Se₈ (structure by analogy)"]}}, "structure": {"cell": {"a": 3.752, "c": 6.207}, "sites": [["Hf", "1a", 0, 0, 0], ["Se", "2d", "1/3", "2/3", 0.2511]], "relaxed_in": "r²SCAN+rVV10", "starting_structure": "a calculated one from the Materials Project"}, "ground_state": {"method": "r²SCAN+rVV10", "program": "our DFT code", "energy_above_hull_meV_per_atom": 0, "magnetic_order": "none"}, "notes_on_the_results": {"notes": ["Aligned by the mean electrostatic potential, HSE06's valence-band top lies 0.17 eV below r²SCAN+rVV10's, and its conduction-band bottom 0.18 eV above r²SCAN+rVV10's, whose gap is 0.81 eV with the supercell's settings. These values leave out spin–orbit coupling, which narrows the ground state's gap by 0.18 eV. Unless it is said below, a deep level stays put while those edges move, so its depth changes by that edge's shift.", "With r²SCAN+rVV10, VASP also relaxed the states that are stable or nearly so in a larger supercell, of 108 atoms whose images lie 14.4 Å apart, and corrected them likewise. That changed their energies by +0.06 eV at +1. The results include those changes, while the structures and any other state's energy are the first cell's. Counting from the valence-band top, the first cell alone gave (+1/0) shallow, about 0.013 eV from the conduction-band bottom by a hydrogen-like model.", "The level (+1/0) is shallow: no deeper state of its electron was found by a search that began in PBEsol, and a hydrogen-like model with a calculated band mass of 0.5 free-electron masses binds it by roughly 0.013 eV.", "At a charge of +1, it has 6 Se at 2.66 to 2.70 Å.", "From its element at 0 K, whatever else that would form, it costs 1.51 eV less.", "With the Fermi level less than 1.04 eV above the valence-band top its energy is below zero, so it would form until it had pushed the Fermi level back.", "The remaining notes are on the crystal's structure and ground state.", "At its size, the gap in r²SCAN+rVV10 is typically 20 to 40% too narrow, by our tests, and can be under half the real one."]}, "run_times": {"this_property": ["Our DFT code, r²SCAN single point, 2 runs (3 atoms): 5 s (144 k-points) and 8 s (600 k-points) on 4 vCPUs (AMD EPYC).", "Our DFT code, r²SCAN single point with band energies, 4 runs (3 atoms): from 5 s (320 k-points, bands at 15 k-points) to 7 s (320 k-points, bands at 207 k-points) on 4 vCPUs (AMD EPYC), summing to 23 s.", "Our DFT code, HSE06 single point with band energies (3 atoms, 243 k-points, bands at 4 k-points): 40 s on 16 vCPUs (AMD EPYC).", "Our DFT code, r²SCAN DFPT Γ-point phonons, permittivity and Born charges with their ground state (3 atoms, 243 k-points, 1,125-point k-mesh for the density and further k-points of its own for the field's response): 58 s on 4 vCPUs (AMD EPYC).", "pydefect, finite-size charge corrections, 8 runs: 2 to 3 s each on 4 vCPUs (Intel Xeon), summing to 17 s.", "Its runs, timed or not, include those on the perfect crystal, and any on an element, but not those behind its hull of competing phases."]}}